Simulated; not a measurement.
{"formula": "Mn3TiO8", "space_group": "R-3m", "property": "band gap and magnetic moments under pressure", "method": {"name": "r²SCAN+U+rVV10 (U = 1.7 eV on Mn and 1.4 eV on Ti), from cells of slightly less and more volume with the shape and atoms relaxed, at 0 K", "program": "dft", "known_error": "In our tests of r²SCAN on nine mostly stiff crystals without moments, the gap's dE/d ln V was on average 1.0 eV from the measured one and its dE/dP 7 meV per GPa, though a soft crystal's error per GPa can be many times that, and those tests say nothing of a magnet's slopes."}, "notes": ["Its molecules, chains or layers are only weakly bound to one another, so the modulus, and any slope per GPa, is rough.", "The remaining notes are on the crystal's structure and ground state.", "In our tests on oxides, the gap in r²SCAN with a U missed measured ones by 0.5 eV on average, and was about as often too wide as too narrow.", "r²SCAN+U+rVV10 can choose the wrong magnetic order, or give one to a crystal that really has none."], "caution": "Some of these results are doubtful; see the notes after them.", "structure": {"cell": {"a": 5.793, "c": 13.223}, "sites": [["Mn", "9d", 0.5, 0, 0.5], ["Ti", "3b", 0, 0, 0.5], ["O", "6c", 0, 0, 0.2382], ["O", "18h", 0.1626, 0.8374, 0.0952]], "relaxed_in": "r²SCAN+U+rVV10 (U = 1.7 eV on Mn and 1.4 eV on Ti)", "starting_structure": "a calculated one from the Alexandria database"}, "values": {"gap_slope_with_pressure_meV_per_GPa": -27.4, "gap_slope_with_log_volume_eV": 1.22, "least_direct_gap_slope_with_log_volume_eV": 0.63, "log_moment_slope_with_log_volume": 0.1, "hydrostatic_bulk_modulus_GPa": 44.8}, "ground_state": {"method": "r²SCAN+U+rVV10", "program": "dft", "energy_above_hull_meV_per_atom": 122, "band_gap_eV": 2.18, "magnetic_order": "antiferromagnetic"}, "notes_on_the_results": {"notes": ["With 2% less and more volume (steps of 0.02 in ln V), and the shape and atoms relaxed, in the same magnetic order, the pressure changes by +1.02 and −0.77 GPa, which is a bulk modulus of 44.8 GPa. Each 1% of volume changes a by 0.05% and c by 0.90%.", "The r²SCAN+U+rVV10 gap changes by −25 meV when squeezed and by +24 meV when stretched, so dE/d ln V is 1.22 eV and dE/dP is −27.4 meV per GPa.", "The least direct gap changes by −12 meV when squeezed and by +13 meV when stretched, so its dE/d ln V is 0.63 eV and its dE/dP is −14.2 meV per GPa.", "The integral of the spin density's size, which is 0.84 μB per atom, changes by −0.21% when squeezed and by +0.20% when stretched, so d ln m/d ln V is 0.10.", "A slope of under 1 eV in the volume is within the method's error, so even its sign is unsure.", "The remaining notes are on the crystal's structure and ground state.", "Another structure of this formula, one from the Materials Project in space group P6_3mc, lies 62 meV per atom below the crystal."]}, "run_times": {"this_property": ["r²SCAN+U+rVV10 relaxation in a fixed cell, 5 runs (24 atoms, 196 k-points, spin-polarised): from 21 s (1 step) to 41 s (4 steps) on 16 vCPUs (Intel Xeon), summing to 2.6 min.", "r²SCAN+U+rVV10 single point with band energies, 3 runs (24 atoms, 196 k-points, bands at 30 k-points, spin-polarised): 10 to 16 s each on 16 vCPUs (Intel Xeon), summing to 40 s.", "Together these used 52 vCPU-minutes."]}}